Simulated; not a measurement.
{"material": "amorphous Zn₆₈Sn₂₅Al₇ oxide", "nominal_atomic_percent": {"Al": 3.06, "O": 56.24, "Sn": 10.94, "Zn": 29.76}, "how_its_cells_were_made": "The learned potential PET-MAD-S 1.6 cooled 6 melts of about 100 atoms (starting temperature 3100 to 3600 K) at 67 to 230 K/ps, with its pressure corrected to DFT's, to 45% of their starting temperature, and then to 300 K in a few ps. VASP, in r²SCAN+rVV10 without spin, then relaxed each glass's atoms and volume at 0 K. Springs kept the hot anions from pairing. So fast a quench leaves more disorder than a real glass has, and the composition may really crystallise or unmix.", "cell": "Number 4 of 6. One cell's values scatter about the glass's.", "atoms_in_the_cell": {"Al": 2, "O": 55, "Sn": 11, "Zn": 30}, "structure": {"method": "A learned potential's quench, last relaxed in r²SCAN+rVV10 by our DFT code.", "cubic_cell_side_angstrom": 10.614, "positions_angstrom": {"Al": [[0.8, 3.35, 4.42], [7.39, 10.03, 8.63]], "O": [[5.22, 7.82, 3.71], [2.96, 10.15, 10.08], [2.3, 4.35, 1.7], [2.97, 7.67, 5.53], [9.92, 1.24, 7.95], [5.65, 7.75, 6.5], [0.26, 10.42, 2.97], [9.25, 0.39, 5.27], [9.43, 6.93, 10.0], [7.12, 0.53, 7.1], [6.25, 3.25, 7.64], [7.68, 7.67, 1.48], [3.83, 4.74, 4.4], [0.41, 6.13, 7.53], [7.43, 2.22, 4.41], [2.06, 2.25, 3.78], [0.22, 8.51, 5.62], [8.97, 3.67, 6.11], [2.43, 8.02, 1.63], [6.43, 5.07, 4.88], [0.86, 9.83, 8.34], [4.28, 7.15, 10.01], [4.49, 3.94, 10.34], [5.96, 10.29, 4.46], [1.13, 3.27, 6.17], [4.22, 5.11, 7.61], [9.44, 4.01, 8.9], [8.95, 5.9, 4.77], [5.18, 2.75, 2.45], [2.72, 8.13, 8.2], [5.45, 9.13, 1.21], [7.32, 2.65, 0.29], [6.01, 0.48, 9.3], [8.02, 10.56, 2.25], [10.32, 7.14, 2.45], [10.26, 4.71, 0.79], [7.92, 8.31, 4.59], [4.6, 2.21, 5.68], [9.92, 2.93, 3.58], [0.35, 9.21, 0.2], [6.81, 5.47, 10.27], [5.11, 5.82, 1.64], [4.33, 10.24, 6.89], [7.68, 6.06, 7.41], [0.94, 5.12, 4.25], [1.41, 3.78, 9.25], [1.56, 0.42, 6.03], [8.56, 10.38, 10.01], [8.65, 9.18, 7.52], [3.43, 1.86, 8.13], [6.83, 8.42, 9.32], [7.69, 4.66, 2.3], [10.58, 1.83, 0.33], [1.72, 6.34, 10.33], [3.42, 9.99, 3.78]], "Sn": [[6.08, 4.02, 1.11], [5.32, 1.39, 7.5], [10.34, 10.14, 6.7], [10.51, 0.28, 9.74], [1.75, 0.29, 4.09], [2.33, 8.24, 10.21], [0.14, 5.5, 9.45], [7.2, 6.77, 5.65], [4.54, 9.0, 5.29], [8.21, 4.03, 4.14], [6.08, 7.33, 0.28]], "Zn": [[6.86, 9.08, 2.89], [7.45, 0.84, 0.72], [4.97, 4.16, 6.0], [3.25, 3.72, 8.76], [2.53, 6.03, 4.82], [8.38, 7.44, 8.49], [3.43, 5.5, 0.46], [5.65, 1.58, 4.02], [5.69, 4.72, 8.88], [9.78, 7.67, 4.23], [1.46, 7.64, 6.85], [1.24, 3.23, 0.57], [4.32, 7.07, 7.87], [7.96, 4.17, 7.73], [8.82, 6.05, 1.39], [0.87, 5.6, 2.24], [3.47, 3.43, 2.97], [9.02, 8.63, 0.41], [9.1, 3.25, 0.11], [9.16, 1.03, 3.35], [8.33, 1.86, 6.24], [0.7, 8.78, 2.09], [7.55, 9.97, 5.54], [2.8, 10.26, 8.05], [2.7, 2.13, 6.29], [10.29, 5.23, 6.07], [5.13, 5.9, 3.55], [3.99, 8.66, 2.41], [0.21, 2.95, 7.84], [4.79, 10.26, 10.43]]}}, "density": {"method": "The volume that VASP's r²SCAN+rVV10 gave after the learned potential's quench.", "known_error": "It was 4% from the measured density (root mean square) in 45 oxide glasses and dense films.", "g_per_cm3": 5.83}, "thermal_conductivity": {"method": "Calculated by the harmonic theory of Allen and Feldman, in r²SCAN+rVV10 without spin, by our plane-wave PAW DFT code. That relaxed the cell's atoms again at its volume, to 0.003 eV/Å, and found its force constants by perturbation theory, at 500 eV and Γ. They were interpolated to 4×4×4 wavevectors, with the long-ranged forces of the Born charges. A mode's diffusivity sums its couplings to the others by the heat flux, and we gave that sum's delta function a Gaussian's standard deviation of 1 meV, which is four spacings of the lower half of the modes. The modes have Bose–Einstein statistics, and the structure is frozen at every temperature. Anharmonicity, the long free paths of sound waves, any electrons' heat and a film's interfaces are left out.", "known_error": "It usually reads low, and it failed its check on films. For about 55 bulk oxide glasses at room temperature, it gave a median 0.8 of the measured value, and 0.65 to 1.1 for eight in ten. About a quarter of those were measured as diffusivities, which we multiplied by our own heat capacities. For 19 oxide and nitride films the median was 0.8 too, but that range was 0.5 to 1.6, and it predicted the changes between one laboratory's films no better than assuming none. In–Zn and In–Ga–Zn oxides read 0.45 to 0.75, and no oxide of Hf or Zr could be checked. Other temperatures are nearly unchecked, and the cold values can be much lower still, as Si₃N₄'s was at 100 K.", "at_300_k_w_per_m_k": 0.792, "along_x_y_and_z_at_300_k_w_per_m_k": [0.849, 0.814, 0.712], "by_temperature_w_per_m_k": {"100 K": 0.453, "150 K": 0.589, "200 K": 0.682, "250 K": 0.747, "300 K": 0.792, "400 K": 0.846, "500 K": 0.876, "600 K": 0.893}}, "dielectric_response": {"method": "Perturbation theory in r²SCAN+rVV10 by our DFT code, on a shifted 2×2×2 mesh, with the ions' part from the harmonic modes at Γ. One soft mode can dominate that part in a cell.", "known_error": "These weren't themselves checked against measurements. In 356 oxide cells both constants were a median 2% above those of a method in VASP, whose static constant erred by about 25% against measured oxides. That one was 1.6 to 1.8 times too high for five of nine films with much La or Zr, and only 0.4 to 0.6 of the four highest measured constants, those of Nb₂O₅, SrTa₂O₆, LaLuO₃ and a bismuth borate.", "electronic_dielectric_constant": 4.12, "static_dielectric_constant": 13.7, "mean_born_charges_e": {"Al": 2.77, "O": -2.04, "Sn": 3.89, "Zn": 2.14}}, "notes_on_the_results": {"remarks": ["1 of the 6 melts showed Bragg peaks at first, and ended amorphous only when cooled again, faster."]}, "run_times": ["r²SCAN+rVV10 relaxation, perturbation theory with a field and Allen–Feldman sums in our DFT code (98 atoms): 548 s on 16 vCPUs (AMD EPYC)."]}